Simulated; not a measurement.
{"formula": "K2Zn2AsP", "space_group": "P-6m2", "property": "effective masses", "method": {"name": "r²SCAN+rVV10 without spin–orbit coupling or phonons, as the bare bands' conductivity masses, averaged over each edge's carriers at 300 K", "program": "The DFT code and BoltzTraP2 26.3.1", "known_error": "In our tests against HSE06 with spin–orbit coupling, r²SCAN's mean masses were 8% off for the electrons of 12 semiconductors and 13% off for the holes of nine, which were mostly too light."}, "notes": ["A carrier's mass is the harmonic mean over directions.", "The distance to the next band is the least at one k-point, among the states within 0.1 eV of the edge.", "Spin–orbit coupling splits a degenerate valence top, and can make the holes' density-of-states mass lighter.", "Values are capped at 50 mₑ. A heavier mass is only rough, and the interpolation's noise can make it far too light."], "caution": "The crystal's structure or ground state is in some doubt; see the notes after the results.", "values": {"electron_mass_mₑ": 0.14, "electron_masses_by_direction_mₑ": {"in the ab plane": 0.11, "along c": 0.3}, "electron_density_of_states_mass_mₑ": 0.15, "effective_density_of_conduction_states_at_300_K_per_cm3": 1.4e+18, "conduction_bottom_at": "Γ", "distance_to_the_next_conduction_band_eV": 0.57, "hole_mass_mₑ": 0.43, "hole_masses_by_direction_mₑ": {"in the ab plane": 0.29, "along c": "over 50"}, "hole_density_of_states_mass_mₑ": 1.5, "effective_density_of_valence_states_at_300_K_per_cm3": 4.6e+19, "valence_top_at": "Γ", "distance_to_the_next_valence_band_eV": 0.0}, "structure": {"cell": {"a": 4.126, "c": 10.062}, "sites": [["K", "2g", 0, 0, 0.247], ["Zn", "1c", "1/3", "2/3", 0], ["Zn", "1f", "2/3", "1/3", 0.5], ["As", "1d", "1/3", "2/3", 0.5], ["P", "1e", "2/3", "1/3", 0]], "relaxed_in": "r²SCAN+rVV10", "starting_structure": "a calculated one from the Open Quantum Materials Database"}, "ground_state": {"method": "r²SCAN+rVV10", "program": "dft", "energy_above_hull_meV_per_atom": 7, "magnetic_order": "none"}, "notes_on_the_results": {"notes": ["Holes, whose edge lies at Γ: 0.29 mₑ in the ab plane and 81 along c, with a harmonic mean of 0.43. Their density-of-states mass, with all bands and valleys, is 1.49 mₑ. Two bands meet at the edge, to within 5 meV.", "The remaining notes are on the crystal's structure and ground state.", "At its size, the gap in r²SCAN+rVV10 is typically 20 to 40% too narrow, by our tests, and can be under half the real one."]}, "run_times": {"this_property": ["r²SCAN+rVV10 single point with band energies, 4 runs (6 atoms, 108 k-points): from 12 s (bands at 126 k-points) to 17 s (bands at 100 k-points) on 4 vCPUs (Intel Xeon), summing to 56 s.", "r²SCAN+rVV10 single point with band energies, 2 runs (6 atoms, 108 k-points, bands at 320 k-points): 14 to 15 s each on 16 vCPUs (Intel Xeon).", "BoltzTraP2, band interpolation and Boltzmann transport (6 atoms, 5 bands, 348 irreducible k-points): 20 s on 4 vCPUs (AMD EPYC).", "Together these used 13 vCPU-minutes."]}}